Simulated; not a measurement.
{"material": "amorphous SiO₂/largely crystalline HfO₂ with an oxide layer of 50% Ge and 50% Lu, at 10.9×10¹⁴ cations/cm²", "family": "thinner and thicker dipole layers between amorphous silica and largely crystalline hafnia", "design": {"dopant": "Ge", "codopant": "Lu", "share": 50, "cations": 12}, "added_cations_1e14_per_cm2": {"Ge": 5.44, "Lu": 5.44}, "method": "Learned potentials made this structure. NEP89 quenched the two films, and PET-MAD relaxed them, and then, with every mass set to 25 u, melted the middle of the stack at 5000 K, held it at 3200 K for 4.5 ps, cooled it to 1400 K in 9 ps and then to 100 K, and relaxed it. r²SCAN at 500 eV (PAW, Γ point, dipole correction) then relaxed it for up to 12 steps, towards 0.12 eV/Å. Atoms tagged 0 stayed where the potentials put them, and those tagged 2 moved as one body. The undoped stacks' and crystalline oxides' values were calculated beforehand in the DFT code, with the same PAW files. A threshold shift is the vacuum step of a blank, which is the same stack with a layer of HfO₂, less this stack's. The blank's layer has as many cations as this one. What HSE06 adds to the blank is taken from a blank with eight. No cell was tested for whether bonds still join the silica to the hafnia.", "check_against_measurements": "At this dose the method failed its check. With La, Al and Y, mean shifts from the blank were 0.37 V off, where predicting no shift gives 0.29, though the three came out in the measured order. From the stack with no layer, which wasn't the check's zero, they were 0.20 V off. The measured values were interpolated or scaled from other doses, and the other elements and quantities are unchecked at this one. No measured shift was compared for Ge. No measured shift was compared for Lu.", "limits": "There is no silicon channel, gate metal or fixed charge, and the layer was put at the interface by hand. The potentials have no explicit long-range electrostatics. PET-MAD's energies favour large dipoles more than r²SCAN's do, so it probably exaggerates differences between layers. The slab's free faces can set its gap. The melt's height is fixed by an assumed volume for each oxide, which the added thickness mostly repeats.", "note": "This is one small glass. Its step scatters from glass to glass by 0.6 to 1.2 V, depending on the layer, so only the mean of many is a prediction. A state's shares are as the DFT code divides it among the atoms, and another division would give other shares.", "zero_of_the_shifts": "The blank only adds HfO₂ to HfO₂, which should shift nothing, yet its vacuum step lies 0.41 ± 0.05 V from that of the stack with no layer, for an unknown cause. So the zero of these shifts is unsure by about that much, and those from the blank were mostly more negative than the measured ones. This layer's mean shift is negative from the blank and positive from the stack with no layer, so the calculation doesn't show which way it moves a threshold.", "threshold_shift_of_all_cells_V": {"mean": -0.181, "standard_error": 0.082, "cells": 127, "mean_from_the_stack_with_no_layer": 0.219}, "r2SCAN": {"vacuum_step_hafnia_less_silica_eV": -2.2, "slab_gap_eV": 3.493, "highest_filled_state_shares": {"Si": 0.03, "O": 0.89, "Hf": 0.01, "Ge": 0.0, "Lu": 0.08}, "lowest_empty_state_shares": {"Si": 0.0, "O": 0.4, "Hf": 0.6, "Ge": 0.0, "Lu": 0.0}, "threshold_shift_V": 0.543, "largest_force_left_eV_per_angstrom": 0.054, "dopants": {"Ge": {"effective_coordination_number": 4.2, "oxygen_bond_angstrom": 1.78, "share_of_its_oxygens_on_Si": 0.29, "share_of_its_oxygens_on_Hf": 0.29}, "Lu": {"effective_coordination_number": 5.98, "oxygen_bond_angstrom": 2.248, "share_of_its_oxygens_on_Si": 0.45, "share_of_its_oxygens_on_Hf": 0.45}}, "Si_O_Si_bridges": 38, "oxygens_on_one_Si": 20, "O_O_bonds": 0}, "structure_from_the_learned_potentials": {"cell_angstrom": [10.5, 10.5, 30.0], "elements": "Si O Si Si Si O O O O Si O O Si O O O O O Si O O Si O O Si Si O Si O Si O O O O Si O O Si O Si O O O Si Si O Si Si Si O Si O O O Si O O O O O O O O Si O O O O O Si O O Hf O Hf O O O O O O Hf O O O Hf Hf O Hf O O Hf Hf Hf O O Hf O Hf O O Hf Hf Hf O Hf O O O Hf O O Hf Hf Hf O O O O O O Hf O O Hf O O O O O O O O O O Hf O O Hf Hf O O O O O O O O O Ge O O O O O O Lu Ge Lu O O O O O Ge O Ge O Ge Lu Ge O O Lu Lu O Lu", "tags": "000010011100010000011100110110011101101110000110110000111001101111001000221212122212212122222111211121122122221122122121122111222221111112111111111111111111111111111111111111111", "positions_angstrom": [[8.664, 9.329, 6.056], [10.185, 8.838, 5.995], [7.684, 6.596, 5.909], [7.259, 2.282, 8.335], [8.073, 8.634, 11.233], [2.057, 10.131, 5.977], [5.978, 1.662, 7.541], [5.921, 6.056, 12.8], [0.886, 7.152, 16.527], [2.857, 2.417, 8.839], [9.453, 3.037, 5.062], [3.985, 9.291, 7.452], [4.941, 5.082, 6.082], [10.374, 1.424, 10.295], [10.035, 4.465, 7.311], [1.264, 8.725, 8.041], [8.048, 9.364, 7.576], [1.68, 3.224, 8.108], [7.469, 8.053, 8.376], [9.509, 4.225, 12.04], [3.219, 7.747, 9.387], [7.302, 6.441, 15.528], [6.226, 5.941, 5.566], [8.746, 0.332, 5.446], [5.299, 4.412, 9.007], [4.906, 5.228, 11.828], [8.416, 2.32, 7.22], [8.881, 0.932, 10.705], [4.187, 3.246, 9.145], [5.539, 1.998, 5.995], [4.389, 0.881, 5.725], [1.718, 3.802, 12.134], [0.656, 7.664, 10.34], [7.793, 1.472, 9.639], [3.386, 0.126, 6.766], [2.42, 1.943, 10.318], [0.531, 4.804, 9.831], [2.026, 5.938, 5.93], [9.025, 9.834, 10.688], [5.213, 9.775, 11.582], [6.769, 3.738, 8.866], [6.88, 1.986, 5.073], [7.811, 8.13, 5.308], [4.512, 8.522, 8.754], [0.859, 4.606, 8.225], [8.501, 1.306, 12.241], [1.304, 0.85, 10.815], [1.22, 8.806, 6.419], [0.519, 4.64, 11.474], [5.18, 5.431, 10.246], [9.922, 4.499, 5.682], [8.8, 5.603, 5.287], [1.813, 5.718, 7.53], [5.887, 7.891, 8.235], [2.179, 7.919, 15.962], [1.82, 9.944, 10.24], [6.767, 9.269, 11.896], [4.932, 5.23, 7.686], [3.539, 5.602, 5.464], [4.351, 8.809, 12.572], [3.543, 5.915, 12.427], [0.9, 5.006, 5.166], [4.972, 9.488, 9.985], [1.763, 8.49, 9.53], [7.81, 7.788, 9.895], [8.933, 7.674, 12.198], [4.967, 3.49, 5.771], [1.839, 7.519, 5.677], [4.959, 0.801, 11.891], [8.409, 1.913, 5.648], [7.998, 6.759, 7.524], [3.024, 1.074, 8.01], [6.254, 5.24, 23.412], [7.366, 3.49, 23.121], [5.17, 10.42, 20.752], [10.087, 10.488, 22.924], [3.318, 5.046, 17.931], [7.696, 1.741, 24.935], [0.137, 4.558, 14.671], [4.887, 1.738, 24.887], [10.086, 3.483, 22.92], [3.59, 10.487, 24.511], [8.904, 5.108, 20.794], [2.118, 10.487, 23.119], [7.367, 10.492, 23.122], [2.213, 5.681, 19.447], [1.002, 1.737, 23.401], [6.207, 3.638, 19.132], [1.004, 8.737, 23.403], [2.445, 8.738, 24.933], [2.445, 1.74, 24.927], [8.842, 3.488, 24.509], [1.004, 5.236, 23.402], [2.001, 2.268, 18.158], [10.224, 1.904, 17.354], [3.26, 0.897, 14.368], [6.255, 8.742, 23.41], [7.738, 0.46, 15.18], [9.987, 6.904, 20.782], [8.586, 7.217, 19.317], [4.838, 10.49, 22.928], [4.867, 6.889, 20.706], [4.692, 6.087, 17.041], [8.841, 10.49, 24.51], [7.698, 5.239, 24.938], [4.567, 7.266, 13.749], [10.139, 1.738, 24.88], [4.888, 5.239, 24.886], [2.116, 6.987, 23.12], [6.251, 1.741, 23.411], [5.315, 10.389, 18.784], [6.184, 5.269, 21.194], [3.59, 6.987, 24.512], [3.588, 3.487, 24.511], [1.375, 10.455, 20.724], [10.085, 6.986, 22.92], [4.888, 8.737, 24.883], [1.503, 0.333, 18.8], [2.445, 5.237, 24.932], [0.734, 8.859, 13.098], [5.87, 1.739, 21.255], [8.844, 6.988, 24.511], [7.698, 8.744, 24.937], [0.968, 1.824, 21.295], [4.914, 3.52, 20.691], [3.585, 1.1, 17.178], [4.837, 6.988, 22.927], [10.14, 5.236, 24.877], [4.837, 3.488, 22.928], [2.117, 3.489, 23.115], [10.14, 8.733, 24.879], [5.795, 6.522, 18.88], [0.578, 8.704, 21.231], [5.92, 8.636, 21.234], [9.044, 2.383, 19.931], [9.796, 7.738, 17.6], [0.897, 5.393, 21.249], [7.366, 6.991, 23.127], [10.331, 3.556, 20.829], [7.434, 5.344, 19.355], [2.582, 7.378, 14.502], [0.604, 6.922, 19.113], [3.722, 2.498, 19.412], [3.266, 10.027, 20.542], [9.526, 9.652, 17.221], [1.495, 0.971, 12.385], [0.744, 6.049, 12.354], [1.089, 3.779, 19.208], [5.224, 2.642, 15.944], [8.913, 2.719, 18.23], [7.935, 5.624, 14.266], [6.503, 5.274, 16.391], [5.128, 3.684, 12.244], [1.954, 9.509, 16.15], [3.572, 7.794, 16.906], [3.641, 5.132, 20.802], [1.38, 10.423, 14.227], [8.541, 1.419, 13.949], [5.564, 1.893, 17.905], [6.1, 7.481, 15.167], [2.136, 2.951, 16.338], [8.449, 7.084, 16.421], [8.667, 4.416, 18.056], [3.287, 7.432, 19.659], [9.077, 0.648, 16.458], [4.22, 5.575, 15.156], [3.524, 2.164, 15.539], [8.045, 3.101, 14.207], [9.196, 4.466, 13.79], [5.727, 4.095, 14.402], [0.186, 7.677, 12.033], [3.544, 3.391, 14.176], [10.084, 1.037, 14.839], [2.13, 5.057, 13.994], [3.323, 9.682, 18.078], [7.762, 1.576, 17.503], [3.459, 2.158, 12.408]]}, "structure_after_r2SCAN": {"cell_angstrom": [10.5, 10.5, 30.0], "elements": "Si O Si Si Si O O O O Si O O Si O O O O O Si O O Si O O Si Si O Si O Si O O O O Si O O Si O Si O O O Si Si O Si Si Si O Si O O O Si O O O O O O O O Si O O O O O Si O O Hf O Hf O O O O O O Hf O O O Hf Hf O Hf O O Hf Hf Hf O O Hf O Hf O O Hf Hf Hf O Hf O O O Hf O O Hf Hf Hf O O O O O O Hf O O Hf O O O O O O O O O O Hf O O Hf Hf O O O O O O O O O Ge O O O O O O Lu Ge Lu O O O O O Ge O Ge O Ge Lu Ge O O Lu Lu O Lu", "tags": "000010011100010000011100110110011101101110000110110000111001101111001000221212122212212122222111211121122122221122122121122111222221111112111111111111111111111111111111111111111", "positions_angstrom": [[8.664, 9.329, 6.056], [10.185, 8.838, 5.995], [7.684, 6.596, 5.909], [7.259, 2.282, 8.335], [8.125, 8.662, 11.212], [2.057, 10.131, 5.977], [5.978, 1.662, 7.541], [6.102, 6.156, 12.708], [1.161, 7.157, 16.507], [2.874, 2.429, 8.824], [9.453, 3.037, 5.062], [3.985, 9.291, 7.452], [4.941, 5.082, 6.082], [10.41, 1.459, 10.313], [10.035, 4.465, 7.311], [1.264, 8.725, 8.041], [8.048, 9.364, 7.576], [1.68, 3.224, 8.108], [7.469, 8.053, 8.376], [9.673, 4.175, 12.051], [3.222, 7.756, 9.399], [7.558, 6.46, 15.455], [6.226, 5.941, 5.566], [8.746, 0.332, 5.446], [5.321, 4.419, 8.996], [5.061, 5.295, 11.793], [8.416, 2.32, 7.22], [8.917, 0.948, 10.692], [4.203, 3.258, 9.15], [5.539, 1.998, 5.995], [4.389, 0.881, 5.725], [1.893, 3.886, 12.102], [0.67, 7.685, 10.352], [7.813, 1.48, 9.64], [3.386, 0.126, 6.766], [2.452, 1.963, 10.308], [0.582, 4.828, 9.833], [2.026, 5.938, 5.93], [9.084, 9.851, 10.657], [5.273, 9.828, 11.545], [6.787, 3.744, 8.857], [6.88, 1.986, 5.073], [7.811, 8.13, 5.308], [4.512, 8.522, 8.754], [0.859, 4.606, 8.225], [8.533, 1.3, 12.238], [1.341, 0.876, 10.817], [1.22, 8.806, 6.419], [0.643, 4.67, 11.467], [5.238, 5.474, 10.204], [9.922, 4.499, 5.682], [8.8, 5.603, 5.287], [1.813, 5.718, 7.53], [5.887, 7.891, 8.235], [2.423, 7.973, 15.942], [1.832, 9.964, 10.241], [6.822, 9.32, 11.864], [4.932, 5.23, 7.686], [3.539, 5.602, 5.464], [4.425, 8.894, 12.577], [3.714, 5.978, 12.434], [0.9, 5.006, 5.166], [4.99, 9.497, 9.971], [1.77, 8.509, 9.53], [7.835, 7.8, 9.893], [8.978, 7.727, 12.207], [4.967, 3.49, 5.771], [1.839, 7.519, 5.677], [5.032, 0.866, 11.806], [8.409, 1.913, 5.648], [7.998, 6.759, 7.524], [3.024, 1.074, 8.01], [6.516, 5.316, 23.364], [7.628, 3.566, 23.073], [5.451, 10.499, 20.696], [10.349, 10.564, 22.876], [3.621, 5.146, 17.891], [7.959, 1.817, 24.887], [0.333, 4.549, 14.669], [5.15, 1.814, 24.839], [10.348, 3.559, 22.871], [3.852, 10.563, 24.462], [9.19, 5.172, 20.736], [2.38, 10.563, 23.07], [7.63, 10.568, 23.074], [2.496, 5.751, 19.388], [1.264, 1.813, 23.352], [6.466, 3.7, 19.074], [1.266, 8.813, 23.355], [2.708, 8.814, 24.885], [2.707, 1.816, 24.878], [9.104, 3.564, 24.46], [1.266, 5.312, 23.353], [2.212, 2.309, 18.112], [10.478, 1.92, 17.339], [3.418, 0.963, 14.319], [6.517, 8.818, 23.362], [7.926, 0.424, 15.185], [10.265, 6.975, 20.724], [8.86, 7.267, 19.26], [5.1, 10.566, 22.879], [5.149, 6.964, 20.64], [4.982, 6.183, 16.979], [9.103, 10.566, 24.462], [7.961, 5.315, 24.889], [4.784, 7.337, 13.709], [10.402, 1.814, 24.832], [5.15, 5.315, 24.838], [2.378, 7.063, 23.071], [6.514, 1.817, 23.362], [5.573, 10.457, 18.736], [6.465, 5.34, 21.149], [3.853, 7.063, 24.463], [3.85, 3.563, 24.462], [1.647, 10.525, 20.701], [10.347, 7.062, 22.872], [5.15, 8.813, 24.835], [1.751, 0.366, 18.783], [2.707, 5.313, 24.884], [0.789, 8.852, 13.143], [6.138, 1.816, 21.217], [9.106, 7.064, 24.463], [7.96, 8.82, 24.889], [1.237, 1.897, 21.254], [5.18, 3.582, 20.623], [3.798, 1.155, 17.14], [5.099, 7.064, 22.878], [10.402, 5.312, 24.828], [5.099, 3.564, 22.88], [2.379, 3.565, 23.067], [10.402, 8.809, 24.831], [6.083, 6.598, 18.835], [0.858, 8.765, 21.193], [6.186, 8.715, 21.19], [9.32, 2.456, 19.885], [10.045, 7.761, 17.537], [1.177, 5.47, 21.209], [7.628, 7.067, 23.079], [10.612, 3.63, 20.772], [7.712, 5.395, 19.311], [2.795, 7.456, 14.469], [0.876, 6.988, 19.07], [3.98, 2.565, 19.375], [3.543, 10.13, 20.522], [9.743, 9.675, 17.211], [1.571, 1.009, 12.383], [0.819, 6.08, 12.365], [1.374, 3.858, 19.169], [5.431, 2.672, 15.875], [9.17, 2.768, 18.179], [8.147, 5.634, 14.183], [6.76, 5.309, 16.341], [5.289, 3.755, 12.212], [2.156, 9.553, 16.154], [3.834, 7.87, 16.855], [3.926, 5.218, 20.737], [1.559, 10.422, 14.194], [8.688, 1.399, 13.94], [5.795, 1.952, 17.838], [6.352, 7.506, 15.116], [2.372, 3.04, 16.334], [8.722, 7.097, 16.336], [8.937, 4.466, 18.005], [3.567, 7.533, 19.613], [9.29, 0.663, 16.432], [4.451, 5.648, 15.124], [3.713, 2.218, 15.492], [8.23, 3.09, 14.236], [9.391, 4.432, 13.791], [5.913, 4.129, 14.344], [0.228, 7.702, 12.047], [3.724, 3.461, 14.15], [10.258, 1.054, 14.817], [2.306, 5.13, 13.982], [3.563, 9.734, 18.063], [8.003, 1.629, 17.47], [3.559, 2.234, 12.355]]}, "run_times": ["melt and quench of 2 cells with the learned potential PET-MAD, 64 runs (177 atoms): 4,263 to 6,006 s each on 4 vCPUs (AMD EPYC).", "r²SCAN relaxation, 127 runs (177 atoms): 154 to 1,325 s each on 16 vCPUs (AMD EPYC, Intel Xeon).", "HSE06 single point, 4 runs (177 atoms): 616 to 988 s each on 16 vCPUs (AMD EPYC, Intel Xeon).", "r²SCAN relaxation (177 atoms): 655 s on 16 vCPUs (Intel Xeon)."]}